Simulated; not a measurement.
{"formula": "NiFeCr4S8", "space_group": "F-43m", "property": "magnetocrystalline anisotropy and orbital moments", "method": {"name": "r²SCAN with spin–orbit coupling, by second variation with a local stand-in for r²SCAN's exchange–correlation kernel in the spins' response", "program": "dft", "known_error": "On 20 ferromagnetic metals in our tests, given their measured structures and orders, it had the measured easy direction for 15 and the anisotropy constant within a factor of two for 10, but another order can reverse its sign."}, "notes": ["The finest k-mesh has 1,728 points, with 137 empty bands and a smearing of 0.1 eV.", "An element's sites are numbered as they come in the structure.", "The remaining notes are on the crystal's structure and ground state.", "r²SCAN can give a metal moments that are too large, or that the real one lacks, and can choose the wrong order."], "caution": "Some of these results are doubtful; see the notes after them.", "structure": {"cell": {"a": 9.885}, "sites": [["Ni", "4a", 0, 0, 0], ["Fe", "4c", 0.25, 0.25, 0.25], ["Cr", "16e", 0.6267, 0.6267, 0.6267], ["S", "16e", 0.3827, 0.3827, 0.3827], ["S", "16e", 0.8682, 0.8682, 0.8682]], "relaxed_in": "r²SCAN", "starting_structure": "a calculated one from the Materials Project"}, "values": {"anisotropy_constant_MJ_per_m3": null}, "ground_state": {"method": "r²SCAN", "program": "dft", "energy_above_hull_meV_per_atom": 0, "magnetic_order": "ferrimagnetic"}, "notes_on_the_results": {"notes": ["None of the figures below is given as a value, since r²SCAN loses the gap that the crystal has in its ground state.", "Spin–orbit coupling is added to the collinear state by second variation. In r²SCAN the spin moments within atomic spheres are Ni −1.08, Fe −3.42, Cr 2.71, S1 −0.13, S2 −0.13 μB. The net spin moment gives μ₀M = 0.29 T. The magnetic atoms are taken to be those of Ni, Fe and Cr.", "The spins come out lying in the plane at right angles to a. Along a they cost 0.140 meV per magnetic atom more, so K = −0.56 MJ/m³, to within about 0.01 from the k-points and their smearing. The order has less symmetry than the crystal, and these directions are for one of its domains.", "Orbital moments within atomic spheres, in second variation, with the spins along a and then along b, and positive where parallel to the atom's spin: Ni 0.101 and 0.078; Fe 0.048 and 0.056; Cr −0.017 and −0.018 μB.", "In the calculated order, spins are parallel out to 3.54 Å, and opposed in all of the Cr–Ni pairs at 4.09 Å and in all of the Cr–Fe pairs at 4.10 Å. The real crystal's pattern can be another.", "The remaining notes are on the crystal's structure and ground state.", "A distortion to a lower symmetry strains the crystal by up to 2.0% and shifts atoms by up to 0.07 Å, which is averaged out in the structure that is given.", "The ground state's bands, in r²SCAN, touch or overlap only slightly, and that functional can close a real gap."]}, "run_times": {"this_property": ["r²SCAN single point with force-theorem magnetic anisotropy, 2 runs (14 atoms, 6×6×6 k-mesh, spin-polarised): 77 s and 3.4 min (12×12×12 k-mesh for the non-self-consistent bands) on 16 vCPUs (AMD EPYC).", "pymatgen, Ewald sums of magnetic dipoles: 1 s on 4 vCPUs (Intel Xeon).", "Together these used 74 vCPU-minutes."]}}